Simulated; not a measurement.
{"formula": "LiCrW2O8", "space_group": "C2/c", "property": "altermagnetism and spin splitting", "method": {"name": "r²SCAN+U (U = 1 eV on Cr and 3 eV on W)", "program": "dft", "known_error": "Its classing of a given order agreed with a second analysis for all 137 antiferromagnets in our tests, so it is as sure as the calculated order and structure."}, "notes": ["These values belong to the calculated collinear order, which may well not be the real one, and another order would have others.", "In the calculated order, spins are opposed in all of the Cr–Cr pairs at 4.67 Å and in none at 4.89 Å. The real crystal's pattern can be another.", "The values leave out spin–orbit coupling.", "The remaining notes are on the crystal's structure and ground state.", "In our tests on oxides, the gap in r²SCAN with a U missed measured ones by 0.5 eV on average, and was about as often too wide as too narrow.", "r²SCAN+U can choose the wrong magnetic order, or give one to a crystal that really has none."], "structure": {"cell": {"a": 9.236, "b": 11.37, "c": 4.888, "beta": 90.41}, "sites": [["Li", "4e", 0, 0.1541, 0.25], ["Cr", "4e", 0, 0.6749, 0.25], ["W", "8f", 0.2494, 0.4086, 0.2597], ["O", "8f", 0.1183, 0.3187, 0.085], ["O", "8f", 0.1228, 0.1955, 0.6048], ["O", "8f", 0.135, 0.4399, 0.5815], ["O", "8f", 0.1465, 0.0476, 0.051]], "relaxed_in": "r²SCAN+U (U = 1 eV on Cr and 3 eV on W)", "starting_structure": "a calculated one from the Materials Project"}, "values": {"is_altermagnet": false, "largest_spin_moment_within_a_sphere_μB": 2.4}, "ground_state": {"method": "r²SCAN+U", "program": "dft", "energy_above_hull_meV_per_atom": 0, "magnetic_order": "antiferromagnetic"}, "notes_on_the_results": {"notes": ["It isn't an altermagnet, since an inversion takes one spin's atoms to the other's, which makes the two spins' bands the same at every k-point. None of the orders that were searched is one."]}}